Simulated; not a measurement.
{"formula": "BaNbV2O8", "space_group": "P-3m1", "property": "optical response and colour of a metal", "method": {"name": "r²SCAN+U (U = 1 eV on V)", "program": "dft", "known_error": "In our tests on 21 metals, its reflectance near 633 nm missed the measured one by 4 percentage points in the median, but by 19 to 28 in copper, TiN and AuAl₂, and in an earlier test by 38 in VN."}, "notes": ["The spectrum is that of independent particles, without local fields or spin–orbit coupling. The free electrons' damping isn't calculated, but taken as 0.1 eV. The transitions between bands are smeared by 0.1 eV, and their lifetimes, which would smooth peaks and dips, are left out.", "A reflectance is a flat surface's at normal incidence, and the colour is that of its mirror reflection in daylight. They and ε are means over polarisations. The film is free-standing and has that mean ε, and the sunlight is AM1.5G. The sphere is far smaller than the wavelength, and a value for a range is a mean over photon energy.", "These are the figures of the magnetic order that is given, and can change much with that order. The plasma energy and colour can be far off if the moments are false.", "The lowest plasmon is taken as the first energy at which ε₁ rises through zero with an ε₂ under 2, or under 5 if that zero is sharp. The strongest peak of energy loss can lie far higher.", "The remaining notes are on the crystal's structure and ground state.", "r²SCAN+U can choose the wrong magnetic order, or give one to a crystal that really has none."], "caution": "The crystal's structure or ground state is in some doubt; see the notes after the results.", "values": {"unscreened_plasma_energy_of_free_electrons_eV": 1.45, "least_unscreened_plasma_energy_over_polarisations_eV": 0.27, "polarisation_of_plasmon_and_onset": "across c", "lowest_plasmon_eV": 1.31, "interband_onset_eV": null, "width_of_clear_window_above_plasmon_eV": 2.44, "reflectance_percent": {"450 nm": 13, "550 nm": 11, "633 nm": 9, "650 nm": 8}, "permittivity_at_633_nm": {"ε1": 3.3, "ε2": 0.14}, "interband_ε2": {"0.5 eV": 5.6, "0.75 eV": 6.4, "1 eV": 4.1, "1.25 eV": 1.3, "1.5 eV": 0.42, "2 eV": 0.13, "3 eV": 0.49, "5 eV": 5.6}, "colour_CIELAB": {"L*": 39, "a*": -1, "b*": -6, "C*": 6}, "sunlight_absorbed_by_an_opaque_piece_percent": 82, "daylight_through_a_10_nm_film_percent": 94, "width_of_hyperbolic_range_eV": 0.17, "absorption_of_a_small_sphere_in_water_um2_per_um3": {"400 to 700 nm": 1.4, "700 to 1350 nm": 10}, "mean_interband_ε2_from_800_to_2500_nm": 3.5}, "structure": {"cell": {"a": 5.579, "c": 7.213}, "sites": [["Ba", "1a", 0, 0, 0], ["Nb", "1b", 0, 0, 0.5], ["V", "2d", "1/3", "2/3", 0.2515], ["O", "2d", "1/3", "2/3", 0.0228], ["O", "6i", 0.1621, 0.8379, 0.3308]], "relaxed_in": "r²SCAN+U (U = 1 eV on V)", "starting_structure": "a calculated one from the Alexandria database"}, "ground_state": {"method": "r²SCAN+U", "program": "dft", "energy_above_hull_meV_per_atom": 64, "magnetic_order": "ferromagnetic", "kind_of_order_is_decided_in_this_method": false}, "notes_on_the_results": {"notes": ["The free electrons' plasma energy is 1.45 eV (1.8 across c and 0.3 along c). The plasmon is given for light polarised across c, where the crystal conducts best. With the transitions between bands, the lowest plasmon lies at 1.31 eV, where that polarisation's ε₁ rises through zero and ε₂, with the free electrons' part, is 0.53. By axis, the lowest plasmons are: 1.31 eV across c and none under 8 eV along c.", "Up to 8 eV, the mean ε₂ of the transitions between bands has local peaks of 0.44 at 2.4 eV, 0.49 at 3.0 eV and 5.6 at 5.0 eV. For light polarised across c, the ε₂ of the transitions between bands is already over 1 at 0.3 eV, the lowest energy that is looked at, so no onset is given. But it falls under 1 higher up. Counting only energies below 5 eV, it stays there longest from 1.19 eV, and that stretch ends at 3.74 eV. It stays under 1 from the plasmon up to 3.74 eV, which is a clear window of 2.44 eV.", "At 633 nm, depending on the polarisation, it reflects 7% across c and 11% along c, a contrast of 4 points.", "Between 0.5 and 5 eV, a small sphere of it in water absorbs with its most prominent peak at 1.11 eV, where its cross-section for each volume is 27 μm² per μm³ and ε is −1.9 + 2.0i for the polarisation that absorbs most. By 5 eV that cross-section has risen further, to 35. The sphere's plasmon needs ε₁ near −3.5 and a small ε₂.", "From 0.40 eV to 0.57 eV the crystal is hyperbolic: ε₁ is negative for one polarisation and positive for another, and in both larger in size than ε₂. The loss matters least at 0.48 eV, where ε is −14 + 11i across c and 11 + 2.0i along c. Its lower end is set by the negative ε₁, and just beyond it ε is −21 + 21i across c. Its upper end is set by the negative ε₁, and just beyond it ε is −7.3 + 7.6i across c.", "The remaining notes are on the crystal's structure and ground state.", "The magnetic order is undecided, since the lowest states are too close to rank with confidence.", "The Nb and V ions lie on a symmetry axis and, by a rough count from the net moment, may have their d level partly filled, and no run started from a Jahn–Teller distortion that alternates from ion to ion. So r²SCAN+U could have missed a gap that needs such a distortion, or an order of the orbitals or charges.", "The ground state's Fermi level lies about 0.6 eV above a gap of about 2.5 eV, with 1 electron between them for every 12 atoms.", "The crystal comes out as a metal with its U, which suits insulators: a U favours moments, and an order of charges or orbitals that would open a gap can be missed."]}, "run_times": {"this_property": ["r²SCAN+U single point with independent-particle optics (12 atoms, 486 k-points, 129 bands, k·p interpolation between the k-points, spin-polarised): 40 s on 16 vCPUs (AMD EPYC)."]}}